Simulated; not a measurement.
{"formula": "MgHgSi2P4", "space_group": "I-4", "property": "point defect", "of": {"defect": "Tb on Hg's site"}, "method": {"name": "r²SCAN supercell at one k-point, searched from several starting structures in PBEsol, corrected for its size, and set against HSE06's band edges, with the 4f electrons of Tb held in the core, as many as Tb³⁺ has", "program": "VASP 6.6.1, with our DFT code for the band edges and the permittivity, and pydefect 0.10.1 for the correction", "known_error": "This sort of defect wasn't checked systematically, but donors' levels deeper than 0.1 eV were 0.4 eV from measured ones on average, and anion vacancies' 0.6 eV; any level at which the 4f shell of Tb gains or loses an electron is missing, and so is any charge that needs one; formation energies were 0.5 eV off for Schottky and Frenkel pairs, nearly all in halides, and a like calculation of neutral oxygen vacancies was 0.8 eV off."}, "notes": ["Charges from +1 to −3 were calculated, in a supercell of 48 atoms whose images lie 10.4 Å apart. There, at one mean-value k-point, away from Γ, VASP relaxed 18 defect structures with PBEsol, and then, with r²SCAN, the best at each charge that the defect held. A relaxation stops, often at its first step in the second functional, once it is predicted to gain under 4 meV more in the first or 8 meV in the second, and that gain is counted. One that runs out of steps may have up to 50 meV left. The size correction (after Kumagai and Oba) uses a static permittivity of 12.2 to 13.0 by axis.", "The remaining notes are on the crystal's structure and ground state.", "The gap in r²SCAN is typically 20 to 30% too narrow, by our tests."], "caution": "Some of these results are doubtful; see the notes after them.", "values": {"host_band_gap_eV": 2.2, "stable_charges": [1, 0], "transition_levels": [{"charges": "+1/0", "above_valence_band_eV": 1.95, "below_conduction_band_eV": 0.25}], "formation_energy_with_fermi_level_at_valence_band_top_eV": {"+1": 0.45, "0": 2.4, "-1": 4.83, "-2": 7.33}, "formation_energy_with_fermi_level_in_mid_gap_eV": 1.54, "growth_for_these_energies": {"favours_the_defect": "most", "chemical_potentials_from_elements_at_0_K_eV": {"Tb": -3.64, "Hg": -0.05}, "in_equilibrium_with": ["solid MgSiP₂ from the Materials Project", "solid SiP from the Materials Project", "solid TbP from the Materials Project"]}, "unpaired_electrons_outside_4f_shells": {"+1": 0, "0": 1}, "capture_of_a_carrier": {"charge_before": 0, "captures": "hole", "zero_phonon_line_eV": 1.95, "relaxation_energy_eV": 0.19, "mean_phonon_energy_meV": 22, "huang_rhys_factor": null, "classical_barrier_to_nonradiative_capture_eV": 4.11, "emission_peak_if_radiative_eV": 1.76, "emission_width_at_300_K_eV": 0.24}}, "structure": {"cell": {"a": 5.675, "c": 10.427}, "sites": [["Mg", "2a", 0, 0, 0], ["Hg", "2c", 0, 0.5, 0.25], ["Si", "2b", 0, 0, 0.5], ["Si", "2d", 0, 0.5, 0.75], ["P", "8g", 0.2064, 0.7467, 0.6231]], "relaxed_in": "r²SCAN", "starting_structure": "a calculated one from the Open Quantum Materials Database"}, "ground_state": {"method": "r²SCAN", "program": "our DFT code", "energy_above_hull_meV_per_atom": 0, "magnetic_order": "none"}, "notes_on_the_results": {"notes": ["Aligned by the mean electrostatic potential, HSE06's valence-band top lies 0.30 eV below r²SCAN's, and its conduction-band bottom 0.10 eV above r²SCAN's, whose gap is 1.81 eV with the supercell's settings. These values leave out spin–orbit coupling, which hardly changes the ground state's gap. Unless it is said below, a deep level stays put while those edges move, so its depth changes by that edge's shift.", "No negative state was found to be stable in the gap (though the crossing (0/−1) lies only 0.24 eV inside the conduction band).", "At a charge of +1, it has 4 P at 2.71 Å, where Hg had 4 P at 2.57 Å. At a charge of 0, with one unpaired electron and 55% of the atoms' spin on one Tb, it has 4 P at 2.67 to 2.72 Å, where Hg had 4 P at 2.57 Å, and lies 0.4 Å off the site.", "At a charge of 0 the defect can capture a hole from the valence-band top, which frees 1.95 eV. The atoms then move, by 6.9 amu^½ Å in mass-weighted distance, and give 0.19 eV to phonons, so the emission peaks at 1.76 eV. Of that relaxation, 0.05 eV is the correction for the cell's size, mostly for the ions' polarisation beyond it. The motion and its forces are only those within the cell. By the forces that set off that motion, the phonons' mean energy is 22 meV, and so the Huang–Rhys factor is 8.6. That makes the band 0.15 eV wide at half its height in the cold, and 0.24 eV at 300 K. The two states' parabolas cross 4.1 eV up, which is the classical barrier to capture without light. Any error in HSE06's gap passes into these energies. Stiff modes rule the phonons' mean energy, and far softer ones the atoms' motion, so that Huang–Rhys factor can't be trusted. This isn't the light of a transition within Tb's own d or f shells, which wasn't calculated. In our tests in GaN, this method's emission peaks were 0.15 to 0.9 eV too low.", "The 4f electrons of Tb are held in the core, so any band edge, level or trapping that they would bring is left out. At a charge of −1 the extra electrons spread widely from each of the search's usual starting structures that settled in PBEsol, whose conduction band lies too low. So three distorted starting structures were relaxed again at a k-point where that band lies 0.26 eV higher. The lowest structure that kept those electrons localised wasn't the best at that charge back at the usual k-point. A DX centre isn't ruled out.", "With the Fermi level at the valence-band top, the formation energy is 10.13 eV at a charge of −3. By these runs that charge is never stable, and in a larger cell the defect may not keep it.", "At a charge of −1 and −2, where it isn't stable, the last carriers may be the band's own, which only so small a cell holds near the defect. Only the nearest neighbours are listed, so longer bonds may be left out."]}, "run_times": {"this_property": ["Our DFT code, r²SCAN single point (8 atoms, 4×4×4 k-mesh): 7 s on 4 vCPUs (AMD EPYC).", "Our DFT code, HSE06 single point with band energies (8 atoms, 4×4×4 k-mesh, bands at 6 k-points): 59 s on 16 vCPUs (AMD EPYC).", "Our DFT code, r²SCAN single point with band energies (8 atoms, 5×5×5 k-mesh, bands at 4 k-points): 7 s on 4 vCPUs (AMD EPYC).", "Our DFT code, r²SCAN DFPT Γ-point phonons, permittivity and Born charges with their ground state (8 atoms, 5×5×5 k-mesh, further k-points of its own for the field's response): 32 s on 16 vCPUs (AMD EPYC).", "pydefect, finite-size charge corrections, 24 runs: 2 to 3 s each on 4 vCPUs (AMD EPYC), summing to 50 s.", "Its runs, timed or not, include those on the perfect crystal, and any on an element, but not those behind its hull of competing phases."]}}